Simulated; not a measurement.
{"series": "W(cyclo[CCHCHCHCHCH])* → W* + cyclo[CCHCHCHCHCH]*, on the clean faces of conductors", "what_changes": "the face", "about": "These values are gathered from the members' own records, and the series may have further members that aren't given here. A pair of members is compared in the methods that have both. The methods disagree on it if two put it in opposite orders, each by more than any stated margin, and it's otherwise too close to tell if one is within that margin. Signs are counted likewise. A percentage is null where the mean size is within the margin. Agreement between methods doesn't show that they're right.", "quantities": [{"quantity": "the reaction's energy, in eV", "methods_and_checks": ["Plane-wave PAW DFT. rev-vdW-DF2 made the structures and vibrations, from starts that learned potentials proposed, and r²SCAN+rVV10, optB88-vdW and RPBE are single points on those structures. optB88-vdW is close kin to rev-vdW-DF2, so their agreement shows little, and RPBE has no dispersion, so it binds large fragments too weakly. A star marks what is adsorbed. Each fragment is alone in its cell on a clean face, where a film that grows is crowded and rough. Energies are electronic, with no zero-point energy unless they say so. Against 9 binding energies of H, O and small molecules on Ru, Rh and Ir, derived from measurements, the mean absolute error was 0.33 eV (29% of the mean size) in rev-vdW-DF2, 0.49 (43%) in r²SCAN+rVV10, 0.33 (29%) in optB88-vdW and 0.29 (25%) in RPBE. In rev-vdW-DF2, all of them were too strong. RPBE's error is mostly that of NH₃ and two alkanes, which it binds too weakly or not at all. In rev-vdW-DF2, 7 differences between them of over 0.2 eV (0.61 on average) were 25% off, and 100% had the right sign. So rev-vdW-DF2 missed our pass mark (0.2 eV and 25%, with differences under 50% off and 85% right in sign). Trends between faces are barely tested. No measured case had a halogen, a precursor or a large ligand, or was on Mo or a compound. In all 26 whole reactions that were checked against tabulated enthalpies (of metal halides, carbonyls and RuO₄), all four methods put the way from the gaseous precursor to the film too far uphill, by a mean 1.6 to 1.9 eV a molecule (47% to 57% of the mean size). Their spread doesn't show this error, and how it's shared among the steps is unknown."], "members": [{"member": "W(110)", "note": "W(cyclo[CCHCHCHCHCH])* has a ring that lies on the slab, and holds its W by only one carbon, so it's well on the way to splitting.", "rev-vdW-DF2": 0.47, "r²SCAN+rVV10": 0.5, "optB88-vdW": 0.39, "RPBE": 0.34}, {"member": "tetragonal WSi₂(112)", "rev-vdW-DF2": 1.76, "r²SCAN+rVV10": 1.94, "optB88-vdW": 1.51, "RPBE": 1.16}], "agreement": {"margin": 0.05, "all methods but RPBE": {"on_each_member's_sign": {"agree": 2, "disagree": 0}, "on_each_pair's_order": {"agree": 1, "disagree": 0}}, "all methods": {"on_each_member's_sign": {"agree": 2, "disagree": 0}, "on_each_pair's_order": {"agree": 1, "disagree": 0}}, "r²SCAN+rVV10 against rev-vdW-DF2": {"on_each_member's_sign": {"agree": 2, "disagree": 0}, "on_each_pair's_order": {"agree": 1, "disagree": 0}, "mean_difference": 0.105, "mean_absolute_difference_as_percent_of_the_mean_size": 9.4, "mean_absolute_difference_in_changes_between_members_as_percent_of_their_mean_size": 11.6}, "optB88-vdW against rev-vdW-DF2": {"on_each_member's_sign": {"agree": 2, "disagree": 0}, "on_each_pair's_order": {"agree": 1, "disagree": 0}, "mean_difference": -0.165, "mean_absolute_difference_as_percent_of_the_mean_size": 14.8, "mean_absolute_difference_in_changes_between_members_as_percent_of_their_mean_size": 13.2}, "RPBE against rev-vdW-DF2": {"on_each_member's_sign": {"agree": 2, "disagree": 0}, "on_each_pair's_order": {"agree": 1, "disagree": 0}, "mean_difference": -0.365, "mean_absolute_difference_as_percent_of_the_mean_size": 32.7, "mean_absolute_difference_in_changes_between_members_as_percent_of_their_mean_size": 36.4}}}, {"quantity": "the barrier, as the rise from the reactants to the highest of them, the top and the products, in eV", "methods_and_checks": ["Plane-wave PAW DFT. rev-vdW-DF2 made the structures and vibrations, from starts that learned potentials proposed, and r²SCAN+rVV10, optB88-vdW and RPBE are single points on those structures. optB88-vdW is close kin to rev-vdW-DF2, so their agreement shows little, and RPBE has no dispersion, so it binds large fragments too weakly. A star marks what is adsorbed. Each fragment is alone in its cell on a clean face, where a film that grows is crowded and rough. Energies are electronic, with no zero-point energy unless they say so. Against 15 barriers of small molecules on Ru, Rh, Ir and NiAl, derived from measurements (three are those of functionals that match molecular beams, one of them RPBE), the mean absolute error was 0.41 eV (46% of the mean size) in rev-vdW-DF2, 0.50 (55%) in r²SCAN+rVV10, 0.35 (39%) in optB88-vdW and 0.16 (18%) in RPBE. On average rev-vdW-DF2 put the 7 from the gas 0.56 eV (77%) too low, the 5 splittings on the surface 0.29 eV (31%) too low and the 3 recombinations 0.28 eV (22%) too high. In rev-vdW-DF2, 29 differences between them of over 0.2 eV (0.87 on average) were 58% off, and 86% had the right sign. So rev-vdW-DF2 missed our pass mark (0.2 eV and 25%, with differences under 50% off and 85% right in sign). RPBE met it. Trends between faces are barely tested. No measured case had a halogen, a precursor or a large ligand, or was on Mo or a silicide. In all 26 whole reactions that were checked against tabulated enthalpies (of metal halides, carbonyls and RuO₄), all four methods put the way from the gaseous precursor to the film too far uphill, by a mean 1.6 to 1.9 eV a molecule (47% to 57% of the mean size). Their spread doesn't show this error, and how it's shared among the steps is unknown."], "members": [{"member": "W(110)", "note": "W(cyclo[CCHCHCHCHCH])* has a ring that lies on the slab, and holds its W by only one carbon, so it's well on the way to splitting.", "rev-vdW-DF2": 0.81, "r²SCAN+rVV10": 0.92, "optB88-vdW": 0.72, "RPBE": 0.76}, {"member": "tetragonal WSi₂(112)", "note": "On the lowest proposed path DFT couldn't converge this step's saddle, so the barrier is only an estimate, which may be too high or too low.", "rev-vdW-DF2": 1.97, "r²SCAN+rVV10": 2.16, "optB88-vdW": 1.72, "RPBE": 1.47}], "agreement": {"margin": 0.05, "all methods but RPBE": {"on_each_member's_sign": {"agree": 2, "disagree": 0}, "on_each_pair's_order": {"agree": 1, "disagree": 0}}, "all methods": {"on_each_member's_sign": {"agree": 2, "disagree": 0}, "on_each_pair's_order": {"agree": 1, "disagree": 0}}, "r²SCAN+rVV10 against rev-vdW-DF2": {"on_each_member's_sign": {"agree": 2, "disagree": 0}, "on_each_pair's_order": {"agree": 1, "disagree": 0}, "mean_difference": 0.15, "mean_absolute_difference_as_percent_of_the_mean_size": 10.8, "mean_absolute_difference_in_changes_between_members_as_percent_of_their_mean_size": 6.9}, "optB88-vdW against rev-vdW-DF2": {"on_each_member's_sign": {"agree": 2, "disagree": 0}, "on_each_pair's_order": {"agree": 1, "disagree": 0}, "mean_difference": -0.17, "mean_absolute_difference_as_percent_of_the_mean_size": 12.2, "mean_absolute_difference_in_changes_between_members_as_percent_of_their_mean_size": 13.8}, "RPBE against rev-vdW-DF2": {"on_each_member's_sign": {"agree": 2, "disagree": 0}, "on_each_pair's_order": {"agree": 1, "disagree": 0}, "mean_difference": -0.275, "mean_absolute_difference_as_percent_of_the_mean_size": 19.8, "mean_absolute_difference_in_changes_between_members_as_percent_of_their_mean_size": 38.8}}}]}